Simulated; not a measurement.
{"formula": "PrRe4Si2", "space_group": "Cmmm", "property": "surface energy and work function", "of": {"face": "(0 0 1)", "terminations": ["PrRe2, with Re2Si2 at 2.07 Å beneath it as cut", "Re2Si2, with PrRe2 at 2.07 Å beneath it as cut"]}, "method": {"name": "r²SCAN on a slab", "program": "our DFT code", "known_error": "In our r²SCAN tests, work functions were 0.2 eV too low on average and up to 0.7 (37 faces of 16 crystals), and five elements' mean surface energies within 21% of measurement; compounds' are untested."}, "notes": ["The surface stress is rough: in our test on one face of a metal, it went from 0.8 to 1.9 N/m with the mesh and the thickness.", "The cut breaks 20.6 Re–Re (2.58 to 2.94 Å), 13.8 Pr–Si (3.20 Å), 6.9 Pr–Re (3.39 Å) and 6.9 Re–Si (2.55 Å) bonds per nm², for the two new faces together.", "The slab's two sides differ, so its energy and stress are their means, and any pair of numbers is in the order of the terminations.", "The slab is bare and stoichiometric. A learned potential (PET-OMat) chose its cut and starting positions, from which r²SCAN relaxed it, with its middle held. A reconstruction may have been missed, and no other thickness was tried.", "The values leave out spin–orbit coupling.", "The remaining notes are on the crystal's structure and ground state.", "A real form can lie above another if it is made at high pressure or temperature. DFT can also misrank two forms, as r²SCAN puts rutile above anatase, and hcp Co above bcc.", "Pr is calculated as trivalent, with its 4f electrons held in the core, so their moment and levels are left out. Its PAW file is pslibrary's, regenerated with an added f projector that was set by agreement with VASP.", "The ground state's values with spin–orbit coupling are our DFT code's without it, plus the changes that VASP finds in r²SCAN, since our DFT code can't add it with our PAW files that hold 4f electrons in the core."], "caution": "The crystal's structure or ground state is in some doubt; see the notes after the results.", "structure": {"cell": {"a": 4.179, "b": 13.913, "c": 4.148}, "sites": [["Pr", "2a", 0, 0, 0], ["Re", "4i", 0, 0.3027, 0], ["Re", "4j", 0, 0.1925, 0.5], ["Si", "4j", 0, 0.4095, 0.5]], "relaxed_in": "r²SCAN", "starting_structure": "a calculated one from the Materials Project", "slab": {"atoms": 28, "thickness_A": 16.6, "surface_cell": {"a": 4.18, "b": 7.26, "gamma": 73.3}}}, "values": {"mean_surface_energy_J_per_m2": 2.67, "work_function_eV": [3.89, 4.98], "mean_tensile_surface_stress_averaged_over_directions_N_per_m": 1.0, "outer_atoms_move_out_from_slab_middle_A": [{"Pr": -0.09, "Re": -0.13}, {"Re": -0.03, "Si": 0.21}]}, "ground_state": {"method": "r²SCAN", "program": "our DFT code", "energy_above_hull_meV_per_atom": 10, "magnetic_order_without_4f_moments": "none"}, "notes_on_the_results": {"notes": ["Another cut of this face gives 2.8 J/m².", "The remaining notes are on the crystal's structure and ground state.", "The crystal lies 10 meV per atom above another structure of this formula, one built by analogy with a form of NdRe₄Si₂, in space group Pnnm."]}, "run_times": {"this_property": ["The learned potential PET-OMat, first guess at the structure, which DFT may not use (7 atoms): 11 s on 4 vCPUs (AMD EPYC).", "The learned potential PET-OMat, screening and relaxations of candidate slabs, 3 runs (at most 112 atoms): from 36 s (1 face) to 2.6 min (13 faces) on 16 vCPUs (AMD EPYC), summing to 3.8 min.", "Our DFT code, r²SCAN relaxation in a fixed cell (14 atoms, 81 k-points, cell with vacuum, 5 steps): 68 s on 4 vCPUs (Intel Xeon Platinum 8259CL).", "Our DFT code, r²SCAN relaxation in a fixed cell (28 atoms, 49 k-points, cell with vacuum, 5 steps): 4 s on one H100 GPU.", "Our DFT code, r²SCAN relaxation in a fixed cell, 4 runs (cell with vacuum): from 54 s (28 atoms, 45 k-points, 6 steps) to 2.9 min (56 atoms, 27 k-points, 6 steps) on 16 vCPUs (Intel Xeon), summing to 8.0 min.", "Our DFT code, r²SCAN single point, 4 runs: from 51 s (7 atoms, 1,820 k-points) to 72 s (14 atoms, 10×10×10 k-mesh) on 4 vCPUs, summing to 4.0 min.", "Our DFT code, r²SCAN single point, 8 runs: from 23 s (7 atoms, 1,904 k-points) to 3.2 min (56 atoms, 52 k-points, cell with vacuum) on 16 vCPUs (Intel Xeon), summing to 10 min.", "Together these used 6.2 vCPU-hours and 4 s of an H100.", "These runs were for 6 cuts of its faces together."]}}